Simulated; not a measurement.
{"formula": "CaAu2Ge2", "space_group": "I4/mmm", "property": "Mössbauer parameters", "of": {"nucleus": "197Au"}, "method": {"name": "r²SCAN", "program": "dft", "known_error": "Those of linear gold(I) were 11 to 38% too small, and those of square-planar gold(III) up to 1.9 mm/s off, most of all where the measured one is near zero."}, "notes": ["Spin–orbit coupling is left out, which can move the gradients at and beside Au. In our tests it moved some heavy elements' by next to nothing, and Bi's in Bi₂Se₃ by over half."], "structure": {"cell": {"a": 4.456, "c": 10.295}, "sites": [["Ca", "2a", 0, 0, 0], ["Au", "4d", 0, 0.5, 0.25], ["Ge", "4e", 0, 0, 0.3818]], "relaxed_in": "r²SCAN", "starting_structure": "a measured one from the Crystallography Open Database"}, "values": {"sites": {"Au": {"isomer_shift_mm_per_s": null, "quadrupole_splitting_mm_per_s": -0.4, "Vzz_1e21_V_per_m2": -3.76, "asymmetry": 0, "Vzz_axis": "along c"}}}, "ground_state": {"method": "r²SCAN", "program": "dft", "energy_above_hull_meV_per_atom": 40, "magnetic_order": "none"}, "notes_on_the_results": {"notes": ["The parameters are for atoms at rest. Velocities are for the γ ray of 77.3 keV. The splitting has the sign of eQVzz, for the ground level's tabulated quadrupole moment Q of +547 mb (Stone, IAEA, INDC(NDS)-0833, 2021).", "At Au the isomer shift comes out as +2.05 mm/s.", "By Löwdin's projections in the DFT code, Au's d orbitals hold 9.63 electrons, and dxy + dx²−y² − (dxz + dyz)/2 − dz² is +0.01, with z along the axis of Vzz. These counts move charge from anions to cations, so they compare only between sites with like neighbours, and to about 0.03 electron. A positive imbalance makes Vzz more positive, but uneven p orbitals, which aren't counted, often outweigh it.", "The isomer shift is against a source in Pt, from the density at the nucleus by a straight line that is fitted to the measured shifts of 12 sites. It misses those by nearly a fifth of their range, so the shift isn't given as a value."]}, "run_times": {"this_property": ["r²SCAN single point with electric field gradients (5 atoms, 3,888 k-points): 40 s on 4 vCPUs (Intel Xeon).", "r²SCAN single point with electric field gradients on a coarser k-mesh as a check (5 atoms, 2,025 k-points): 56 s on 4 vCPUs (Intel Xeon).", "r²SCAN single point (5 atoms, 864 k-points): 12 s on 4 vCPUs (AMD EPYC).", "Together these used 7.2 vCPU-minutes."]}}